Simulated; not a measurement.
{"material": "amorphous Ge₂₄Si₁₆Sb₁₅Te₄₅", "family": "selector and phase-change alloys", "design": {"base": "Te", "second": "Ge", "second_percent": 24, "third": "Si", "third_percent": 16, "fourth": "Sb", "fourth_percent": 15}, "nominal_atomic_percent": {"Ge": 24.0, "Sb": 15.0, "Si": 16.0, "Te": 45.0}, "method": "One cell of this glass, which learned potentials quenched from the melt and DFT then relaxed. One cell's values scatter about the glass's. The melts were cooled under a load, which was chosen to bring six trial glasses near their measured densities. So fast a quench leaves more disorder than a real glass has, and the composition may really crystallise or unmix. VASP then calculated the cells in r²SCAN+rVV10 at one k-point, without spin. A learned potential proposes how the ions follow a strain or a field, and directions in which it slides are pinned. That can leave one cell's modulus a fifth too high. The moduli are Voigt's averages, an upper bound. Neighbours are counted within 0.4 Å of the sum of their covalent radii but not across four-membered rings, and their means are over the atoms. The mean bond length averages each kind of bond's median. The formation energy is from the elements' crystals and molecules, with no correction. The electrons' responses are plain r²SCAN's. The spectrum is of independent electrons on a finer mesh, with the empty bands raised by HSE06's shift. Tauc's line is fitted where α is 100,000 to 400,000 per cm. The index is at 1550 nm, from that spectrum alone. The index leaves out the defects' absorption, below the Tauc gap or under 0.25 eV in r²SCAN. A nearly gapless cell's index can be a fifth from the others'.", "check_against_measurements": {"summary": "Against measurements on chalcogenide films and glasses, this method's mean error, and its root-mean-square error in a change, were: density 3% low and 4% (32 cases, and 1 with no value); Young's modulus 14% low and 20% (32 cases); index 7% high and 11% (18 cases); dielectric constant κ 4% high and 24% (8 cases, and 2 with no value); Tauc gap 22% low and 29% (27 cases). Over amorphous materials of all sorts, they were 1% high and 2% for 50 bond lengths, and 1% high and 13% for 53 coordination numbers. Between like materials the Tauc gap did no better than predicting no change. There were too few cases to judge dielectric constant κ. No formation energy or thermal conductivity was compared.", "properties": {"density": {"bar": "met", "least_change_taken_as_resolved": "10%"}, "Young's modulus": {"bar": "missed, with an error in a change of 20%, against a bar of 13% and 44% for predicting no change", "least_change_taken_as_resolved": "22%"}, "refractive index": {"bar": "missed, with an error in a change of 11%, against a bar of 3.5% and 22% for predicting no change", "least_change_taken_as_resolved": "13%"}, "mean bond length": {"bar": "missed, with an error in a change of 2.7% among films, against a bar of 2% and 22% for predicting no change", "least_change_taken_as_resolved": "4%"}, "mean coordination number": {"bar": "missed, with an error in a change of 13% (15% among films), against a bar of 10% and 69% for predicting no change", "least_change_taken_as_resolved": "17%"}}, "failed": {"Tauc gap, between like materials": "an error in a change of 29%, against a bar of 9% and 24% for predicting no change"}}, "atoms_in_the_cell": {"Ge": 24, "Sb": 16, "Si": 16, "Te": 46}, "density_g_per_cm3": 5.119, "youngs_modulus_gpa": 25.798, "mean_coordination": 2.941, "mean_bond_length_angstrom": 2.65, "formation_energy_ev_per_atom": 0.068, "static_dielectric_constant": 24.811, "refractive_index": 4.355, "tauc_gap_ev": 0.724, "bulk_modulus_gpa": 20.773, "shear_modulus_gpa": 9.976, "electronic_dielectric_constant": 14.62, "hse06_gap_between_levels_at_gamma_ev": 0.798, "failures": [], "structure_from_the_learned_potential": {"cubic_cell_side_angstrom": 14.743, "positions_angstrom": {"Ge": [[1.897, 11.786, 6.324], [1.899, 9.091, 1.035], [13.847, 2.105, 6.076], [1.752, 3.767, 11.808], [14.068, 11.291, 10.884], [0.3, 1.322, 14.433], [5.814, 11.436, 6.454], [4.818, 5.847, 9.544], [5.974, 3.033, 12.424], [0.36, 7.349, 0.31], [14.089, 13.808, 8.417], [11.169, 6.662, 12.607], [8.119, 8.822, 3.398], [12.864, 14.018, 2.474], [3.302, 1.339, 14.083], [9.18, 1.49, 2.366], [9.137, 10.702, 8.107], [1.191, 9.344, 3.334], [10.655, 14.401, 5.289], [1.385, 10.378, 9.894], [2.243, 12.59, 2.128], [6.997, 1.127, 1.239], [13.455, 9.671, 3.517], [4.938, 10.658, 4.207]], "Sb": [[12.247, 11.988, 9.083], [7.477, 4.71, 4.363], [1.061, 11.375, 0.105], [8.019, 10.659, 1.481], [4.866, 8.611, 9.455], [3.011, 4.257, 6.663], [10.137, 2.343, 11.629], [10.939, 7.185, 6.241], [13.215, 7.192, 2.246], [11.327, 2.911, 1.189], [8.717, 3.962, 9.594], [1.032, 0.069, 10.257], [10.134, 3.408, 7.127], [2.452, 1.645, 7.772], [1.29, 0.881, 5.287], [7.828, 8.838, 13.953]], "Si": [[7.096, 14.726, 13.918], [4.296, 9.128, 0.825], [2.567, 11.124, 4.127], [3.112, 5.721, 2.551], [3.874, 12.535, 7.487], [7.701, 1.38, 12.115], [8.819, 12.887, 11.284], [0.192, 13.453, 6.248], [14.582, 7.769, 12.707], [13.028, 1.157, 8.162], [5.474, 10.903, 1.868], [1.294, 9.793, 7.559], [4.958, 7.175, 1.95], [1.617, 5.349, 0.712], [9.147, 7.05, 2.204], [4.514, 12.979, 1.457]], "Te": [[3.821, 1.906, 11.429], [10.906, 8.219, 0.84], [5.402, 3.058, 0.319], [11.142, 8.362, 8.852], [12.846, 9.598, 12.451], [14.736, 3.518, 1.297], [12.288, 4.841, 8.281], [8.036, 1.969, 4.778], [2.232, 5.228, 9.592], [5.704, 7.986, 4.303], [9.865, 4.348, 13.664], [5.535, 14.662, 3.015], [9.862, 13.714, 2.662], [9.369, 6.704, 10.351], [5.667, 4.157, 7.685], [6.29, 5.507, 11.736], [7.197, 14.541, 10.208], [3.215, 8.179, 7.197], [13.584, 5.664, 11.778], [8.828, 12.98, 13.829], [12.061, 1.788, 4.215], [13.263, 11.322, 1.3], [14.162, 4.679, 6.236], [1.651, 6.928, 4.289], [1.038, 0.185, 2.12], [7.135, 6.298, 0.73], [4.689, 13.693, 13.725], [7.845, 12.976, 6.666], [11.273, 13.453, 11.291], [12.297, 0.668, 14.558], [12.822, 12.599, 5.115], [2.057, 8.571, 11.667], [13.882, 8.931, 6.784], [3.165, 5.371, 13.496], [8.361, 6.095, 6.763], [13.978, 2.325, 10.172], [6.871, 9.181, 7.432], [3.968, 3.687, 3.763], [5.186, 9.301, 13.218], [4.774, 0.139, 7.186], [14.717, 13.35, 12.374], [10.567, 0.8, 8.264], [10.179, 5.17, 3.436], [3.468, 12.029, 9.98], [9.835, 9.67, 5.114], [8.209, 10.564, 10.747]]}}, "structure_relaxed_by_dft": {"cubic_cell_side_angstrom": 14.809, "positions_angstrom": {"Ge": [[1.93, 11.879, 6.339], [1.838, 9.187, 1.029], [13.889, 2.154, 6.177], [1.807, 3.813, 11.85], [14.227, 11.24, 10.857], [0.361, 1.367, 14.551], [5.79, 11.564, 6.419], [4.885, 5.861, 9.513], [6.096, 3.036, 12.496], [0.337, 7.404, 0.271], [14.202, 13.831, 8.458], [11.239, 6.382, 12.678], [8.133, 8.853, 3.413], [12.99, 14.104, 2.462], [3.377, 1.46, 14.229], [9.31, 1.542, 2.39], [8.946, 10.866, 8.342], [1.114, 9.43, 3.328], [10.757, 14.595, 5.276], [1.542, 10.391, 9.93], [2.282, 12.688, 2.196], [7.134, 1.08, 1.269], [13.434, 9.718, 3.481], [4.898, 10.683, 4.231]], "Sb": [[12.459, 11.866, 8.989], [7.614, 4.796, 4.421], [1.083, 11.519, 0.124], [7.983, 10.718, 1.509], [4.879, 8.646, 9.423], [2.944, 4.3, 6.619], [10.187, 2.006, 11.751], [11.005, 7.401, 6.318], [13.204, 7.267, 2.133], [11.404, 2.97, 1.094], [8.599, 3.492, 9.79], [1.087, 0.092, 10.261], [10.154, 3.407, 7.306], [2.493, 1.692, 7.847], [1.286, 0.916, 5.394], [7.779, 8.927, 13.987]], "Si": [[7.136, 14.687, 14.032], [4.24, 9.204, 0.851], [2.542, 11.175, 4.147], [3.036, 5.807, 2.593], [3.882, 12.68, 7.485], [7.706, 1.237, 12.19], [8.853, 12.804, 11.38], [0.21, 13.524, 6.276], [14.667, 7.762, 12.734], [13.09, 1.106, 8.216], [5.454, 10.943, 1.909], [1.405, 9.873, 7.579], [4.902, 7.242, 1.982], [1.602, 5.411, 0.724], [9.178, 7.116, 2.167], [4.552, 13.046, 1.508]], "Te": [[3.898, 1.942, 11.546], [10.894, 8.409, 0.855], [5.55, 3.045, 0.354], [10.73, 8.796, 8.752], [12.952, 9.591, 12.444], [14.801, 3.559, 1.335], [12.205, 5.144, 8.466], [8.093, 2.039, 4.846], [2.293, 5.283, 9.601], [5.696, 8.044, 4.322], [9.846, 4.149, 13.661], [5.602, 14.747, 3.034], [9.979, 13.839, 2.64], [9.851, 6.002, 10.311], [5.664, 4.198, 7.611], [6.287, 5.531, 11.722], [7.208, 14.454, 10.285], [3.243, 8.155, 7.172], [13.73, 5.557, 11.938], [8.948, 13.001, 13.921], [12.179, 1.898, 4.224], [13.309, 11.433, 1.268], [14.288, 4.683, 6.419], [1.581, 7.026, 4.316], [1.103, 0.219, 2.181], [7.073, 6.42, 0.699], [4.678, 13.766, 13.856], [7.771, 13.12, 6.424], [11.322, 13.265, 11.266], [12.456, 0.743, 14.507], [12.904, 12.736, 5.068], [2.095, 8.49, 11.684], [13.947, 9.207, 7.024], [3.247, 5.329, 13.641], [8.485, 6.108, 6.808], [14.029, 2.313, 10.224], [6.874, 9.325, 7.456], [3.758, 3.69, 3.749], [5.119, 9.418, 13.305], [4.825, 0.206, 7.164], [14.799, 13.346, 12.323], [10.641, 0.676, 8.231], [10.263, 5.226, 3.37], [3.497, 12.22, 10.003], [9.796, 9.811, 5.099], [8.098, 10.474, 10.961]]}}, "run_times": ["melt and quench on a learned NEP in LAMMPS, and an anneal on PET-MAD-S 1.6, 6 runs (98 to 102 atoms): 687 to 723 s each on 4 vCPUs (Intel Xeon).", "r²SCAN+rVV10 relaxation in VASP, 6 runs (98 to 102 atoms): 450 to 1,267 s each on 16 vCPUs (AMD EPYC, Intel Xeon).", "r²SCAN response to a field in VASP, 4 runs (98 to 102 atoms): 1,453 to 3,484 s each on 16 vCPUs (AMD EPYC, Intel Xeon).", "r²SCAN+rVV10 force constants in VASP, 4 runs (98 to 102 atoms): 377 to 644 s each on 16 vCPUs (AMD EPYC, Intel Xeon).", "r²SCAN+rVV10 elastic constants in VASP, 6 runs (98 to 102 atoms): 763 to 1,511 s each on 16 vCPUs (AMD EPYC, Intel Xeon).", "HSE06 levels in VASP, 4 runs (98 to 102 atoms): 173 to 292 s each on 16 vCPUs (AMD EPYC).", "r²SCAN optical spectrum in VASP, 4 runs (98 to 102 atoms): 428 to 590 s each on 16 vCPUs (AMD EPYC, Intel Xeon)."]}